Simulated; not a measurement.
{"series": "Core levels of the products of the adsorption of SiH4 on the close-packed faces of bare metals", "what_changes": "the metal", "about": "These values are gathered from the members' own records, and the series may have further members that aren't given here. A pair of members is compared in the methods that have both. The methods disagree on it if two put it in opposite orders, each by more than any stated margin, and it's otherwise too close to tell if one is within that margin. Signs are counted likewise. A percentage is null where the mean size is within the margin. Agreement between methods doesn't show that they're right.", "quantities": [{"quantity": "Si 2p3/2 binding energy from the Fermi level, in eV", "methods_and_checks": ["Plane-wave PAW DFT in VASP 6.6.1, as the difference of total energies with and without a core hole, corrected on a surface for the hole's periodic images. Each functional takes the same structure, which r²SCAN+rVV10 in our DFT code relaxed, mostly from a learned potential's proposal. Each element's binding energies are tied to one measured line, so the functionals' agreement on their size shows little, and it's their changes between members that test them. The runs have a frozen core, and on our test molecules r²SCAN's 2p shifts of Al, Si, P and S were on average 6 to 7% larger than all-electron PySCF's, by up to 0.6 eV, and some metals' were off by as large a share or more. A small shift whose initial- and final-state parts nearly cancel can be off by a larger one. A member with unlike atoms of an element gives the sort that its note names. Unless the quantity names an element, that atom can be of another element from one member to the next, as the one that binds comes first. Outside metals each face has its own zero, its vacuum level, so a change of binding energy between faces includes that of their potentials, and spectra wouldn't show it as it stands. Members can differ in their site and coverage, and their own records have the known errors."], "members": [{"member": "bare Co(0001)", "note": "2p3/2 of Si in SiH3, bonded to 3 H, and to 3 Co of the surface; its sort is unchecked against measurements", "r²SCAN": 99.66, "RPBE": 99.73, "PBEsol": 99.76}, {"member": "bare Mo(110)", "note": "2p3/2 of Si in SiH, bonded to H, and to 4 Mo of the surface; its sort is unchecked against measurements", "r²SCAN": 98.9, "RPBE": 98.99, "PBEsol": 99.1}, {"member": "bare Ru(0001)", "note": "2p3/2 of Si in SiH, bonded to H, and to 3 Ru of the surface; its sort is unchecked against measurements", "r²SCAN": 99.18, "RPBE": 99.24, "PBEsol": 99.32}, {"member": "bare Rh(111)", "note": "2p3/2 of Si in SiH, bonded to H, and to 3 Rh of the surface; its sort is unchecked against measurements", "r²SCAN": 99.09, "RPBE": 99.17, "PBEsol": 99.27}, {"member": "bare Pd(111)", "note": "2p3/2 of Si in SiH, bonded to H, and to 3 Pd of the surface; its sort is unchecked against measurements", "r²SCAN": 99.45, "RPBE": 99.51, "PBEsol": 99.6}, {"member": "bare Ta(110)", "note": "2p3/2 of Si in SiH, bonded to H, and to 4 Ta of the surface; its sort is unchecked against measurements", "r²SCAN": 98.22, "RPBE": 98.36, "PBEsol": 98.49}, {"member": "bare W(110)", "note": "2p3/2 of Si in SiH3, bonded to 3 H, and to 3 W of the surface; its sort is unchecked against measurements", "r²SCAN": 99.73, "RPBE": 99.78, "PBEsol": 99.83}, {"member": "bare Ir(111)", "note": "2p3/2 of Si in SiH, bonded to H, and to 3 Ir of the surface; its sort is unchecked against measurements", "r²SCAN": 99.86, "RPBE": 99.88, "PBEsol": 99.94}, {"member": "bare Pt(111)", "note": "2p3/2 of Si in SiH, bonded to H, and to 3 Pt of the surface; its sort is unchecked against measurements", "r²SCAN": 99.67, "RPBE": 99.7, "PBEsol": 99.78}], "agreement": {"margin": 0.1, "all methods": {"on_each_member's_sign": {"agree": 9, "disagree": 0}, "on_each_pair's_order": {"agree": 31, "disagree": 0, "too_close_to_tell": 5}}, "RPBE against r²SCAN": {"on_each_member's_sign": {"agree": 9, "disagree": 0}, "on_each_pair's_order": {"agree": 31, "disagree": 0, "too_close_to_tell": 5}, "mean_difference": 0.0667, "mean_absolute_difference_as_percent_of_the_mean_size": 0.1, "mean_absolute_difference_in_changes_between_members_as_percent_of_their_mean_size": 6.8}, "PBEsol against r²SCAN": {"on_each_member's_sign": {"agree": 9, "disagree": 0}, "on_each_pair's_order": {"agree": 32, "disagree": 0, "too_close_to_tell": 4}, "mean_difference": 0.148, "mean_absolute_difference_as_percent_of_the_mean_size": 0.1, "mean_absolute_difference_in_changes_between_members_as_percent_of_their_mean_size": 11.8}}}, {"quantity": "shift from free SiH4's Si bonded to 4 H, in eV", "methods_and_checks": ["Plane-wave PAW DFT in VASP 6.6.1, as the difference of total energies with and without a core hole, corrected on a surface for the hole's periodic images. Each functional takes the same structure, which r²SCAN+rVV10 in our DFT code relaxed, mostly from a learned potential's proposal. Each element's binding energies are tied to one measured line, so the functionals' agreement on their size shows little, and it's their changes between members that test them. The runs have a frozen core, and on our test molecules r²SCAN's 2p shifts of Al, Si, P and S were on average 6 to 7% larger than all-electron PySCF's, by up to 0.6 eV, and some metals' were off by as large a share or more. A small shift whose initial- and final-state parts nearly cancel can be off by a larger one. A member with unlike atoms of an element gives the sort that its note names. Unless the quantity names an element, that atom can be of another element from one member to the next, as the one that binds comes first. Outside metals each face has its own zero, its vacuum level, so a change of binding energy between faces includes that of their potentials, and spectra wouldn't show it as it stands. Members can differ in their site and coverage, and their own records have the known errors."], "members": [{"member": "bare Co(0001)", "note": "2p3/2 of Si in SiH3, bonded to 3 H, and to 3 Co of the surface; counted from free SiH4's Si bonded to 4 H; its sort is unchecked against measurements", "r²SCAN": -2.43, "RPBE": -2.59, "PBEsol": -2.24}, {"member": "bare Mo(110)", "note": "2p3/2 of Si in SiH, bonded to H, and to 4 Mo of the surface; counted from free SiH4's Si bonded to 4 H; its sort is unchecked against measurements", "r²SCAN": -3.56, "RPBE": -3.66, "PBEsol": -3.25}, {"member": "bare Ru(0001)", "note": "2p3/2 of Si in SiH, bonded to H, and to 3 Ru of the surface; counted from free SiH4's Si bonded to 4 H; its sort is unchecked against measurements", "r²SCAN": -2.88, "RPBE": -2.99, "PBEsol": -2.61}, {"member": "bare Rh(111)", "note": "2p3/2 of Si in SiH, bonded to H, and to 3 Rh of the surface; counted from free SiH4's Si bonded to 4 H; its sort is unchecked against measurements", "r²SCAN": -2.87, "RPBE": -2.96, "PBEsol": -2.54}, {"member": "bare Pd(111)", "note": "2p3/2 of Si in SiH, bonded to H, and to 3 Pd of the surface; counted from free SiH4's Si bonded to 4 H; its sort is unchecked against measurements", "r²SCAN": -2.37, "RPBE": -2.51, "PBEsol": -2.11}, {"member": "bare Ta(110)", "note": "2p3/2 of Si in SiH, bonded to H, and to 4 Ta of the surface; counted from free SiH4's Si bonded to 4 H; its sort is unchecked against measurements", "r²SCAN": -3.99, "RPBE": -4.08, "PBEsol": -3.73}, {"member": "bare W(110)", "note": "2p3/2 of Si in SiH3, bonded to 3 H, and to 3 W of the surface; counted from free SiH4's Si bonded to 4 H; its sort is unchecked against measurements", "r²SCAN": -2.46, "RPBE": -2.64, "PBEsol": -2.35}, {"member": "bare Ir(111)", "note": "2p3/2 of Si in SiH, bonded to H, and to 3 Ir of the surface; counted from free SiH4's Si bonded to 4 H; its sort is unchecked against measurements", "r²SCAN": -1.68, "RPBE": -1.87, "PBEsol": -1.52}, {"member": "bare Pt(111)", "note": "2p3/2 of Si in SiH, bonded to H, and to 3 Pt of the surface; counted from free SiH4's Si bonded to 4 H; its sort is unchecked against measurements", "r²SCAN": -1.64, "RPBE": -1.87, "PBEsol": -1.48}], "agreement": {"margin": 0.1, "all methods": {"on_each_member's_sign": {"agree": 9, "disagree": 0}, "on_each_pair's_order": {"agree": 31, "disagree": 0, "too_close_to_tell": 5}}, "RPBE against r²SCAN": {"on_each_member's_sign": {"agree": 9, "disagree": 0}, "on_each_pair's_order": {"agree": 31, "disagree": 0, "too_close_to_tell": 5}, "mean_difference": -0.143, "mean_absolute_difference_as_percent_of_the_mean_size": 5.4, "mean_absolute_difference_in_changes_between_members_as_percent_of_their_mean_size": 6.5}, "PBEsol against r²SCAN": {"on_each_member's_sign": {"agree": 9, "disagree": 0}, "on_each_pair's_order": {"agree": 31, "disagree": 0, "too_close_to_tell": 5}, "mean_difference": 0.228, "mean_absolute_difference_as_percent_of_the_mean_size": 8.6, "mean_absolute_difference_in_changes_between_members_as_percent_of_their_mean_size": 9.8}}}, {"quantity": "shift from the substrate's own line, of a surface atom that the species has changed, in eV", "methods_and_checks": ["Plane-wave PAW DFT in VASP 6.6.1, as the difference of total energies with and without a core hole, corrected on a surface for the hole's periodic images. Each functional takes the same structure, which r²SCAN+rVV10 in our DFT code relaxed, mostly from a learned potential's proposal. Each element's binding energies are tied to one measured line, so the functionals' agreement on their size shows little, and it's their changes between members that test them. The runs have a frozen core, and on our test molecules r²SCAN's 2p shifts of Al, Si, P and S were on average 6 to 7% larger than all-electron PySCF's, by up to 0.6 eV, and some metals' were off by as large a share or more. A small shift whose initial- and final-state parts nearly cancel can be off by a larger one. A member with unlike atoms of an element gives the sort that its note names. Unless the quantity names an element, that atom can be of another element from one member to the next, as the one that binds comes first. Outside metals each face has its own zero, its vacuum level, so a change of binding energy between faces includes that of their potentials, and spectra wouldn't show it as it stands. Members can differ in their site and coverage, and their own records have the known errors."], "members": [{"member": "bare Co(0001)", "note": "2p3/2 of surface Co bonded to H and 9 Co, and to Si of the species; its own record has a doubt; its sort is unchecked against measurements", "r²SCAN": 0.04, "RPBE": 0.02, "PBEsol": 0.0}, {"member": "bare Mo(110)", "note": "3d5/2 of surface Mo bonded to H and 10 Mo, and to Si of the species; its sort is unchecked against measurements", "r²SCAN": -0.2, "RPBE": -0.21, "PBEsol": -0.23}, {"member": "bare Ru(0001)", "note": "3d5/2 of surface Ru bonded to H and 9 Ru, and to Si of the species; its sort is unchecked against measurements", "r²SCAN": -0.36, "RPBE": -0.35, "PBEsol": -0.36}, {"member": "bare Rh(111)", "note": "3d5/2 of surface Rh bonded to H and 9 Rh, and to Si of the species; its sort is unchecked against measurements", "r²SCAN": -0.15, "RPBE": -0.18, "PBEsol": -0.21}, {"member": "bare Pd(111)", "note": "3d5/2 of surface Pd bonded to 9 Pd, and to Si of the species; its sort is unchecked against measurements", "r²SCAN": 0.85, "RPBE": 0.75, "PBEsol": 0.69}, {"member": "bare Ta(110)", "note": "4f7/2 of surface Ta bonded to H and 10 Ta, and to Si of the species; its sort is unchecked against measurements", "r²SCAN": 0.24, "RPBE": 0.23, "PBEsol": 0.22}, {"member": "bare W(110)", "note": "4f7/2 of surface W bonded to H and 10 W, and to Si of the species; its sort is unchecked against measurements", "r²SCAN": -0.28, "RPBE": -0.26, "PBEsol": -0.27}, {"member": "bare Ir(111)", "note": "4f7/2 of surface Ir bonded to H and 9 Ir, and to Si of the species; its sort is unchecked against measurements", "r²SCAN": -0.02, "RPBE": -0.04, "PBEsol": -0.07}, {"member": "bare Pt(111)", "note": "4f7/2 of surface Pt bonded to 9 Pt, and to Si of the species; its sort is unchecked against measurements", "r²SCAN": 0.43, "RPBE": 0.36, "PBEsol": 0.32}], "agreement": {"margin": 0.1, "all methods": {"on_each_member's_sign": {"agree": 7, "disagree": 0, "too_close_to_tell": 2}, "on_each_pair's_order": {"agree": 30, "disagree": 0, "too_close_to_tell": 6}}, "RPBE against r²SCAN": {"on_each_member's_sign": {"agree": 7, "disagree": 0, "too_close_to_tell": 2}, "on_each_pair's_order": {"agree": 31, "disagree": 0, "too_close_to_tell": 5}, "mean_difference": -0.0256, "mean_absolute_difference_as_percent_of_the_mean_size": 11.3, "mean_absolute_difference_in_changes_between_members_as_percent_of_their_mean_size": 9.6}, "PBEsol against r²SCAN": {"on_each_member's_sign": {"agree": 7, "disagree": 0, "too_close_to_tell": 2}, "on_each_pair's_order": {"agree": 30, "disagree": 0, "too_close_to_tell": 6}, "mean_difference": -0.0511, "mean_absolute_difference_as_percent_of_the_mean_size": 18.7, "mean_absolute_difference_in_changes_between_members_as_percent_of_their_mean_size": 13.8}}}]}